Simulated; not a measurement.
{"formula": "Cs3LaY2S6", "space_group": "C2/m", "property": "band gap under pressure", "method": {"name": "r²SCAN+rVV10, from cells of slightly less and more volume with the shape and atoms relaxed, at 0 K", "program": "dft", "known_error": "In our tests of r²SCAN on nine mostly stiff crystals without moments, the gap's dE/d ln V was on average 1.0 eV from the measured one and its dE/dP 7 meV per GPa, though a soft crystal's error per GPa can be many times that."}, "notes": ["The remaining notes are on the crystal's structure and ground state.", "The gap in r²SCAN+rVV10 is typically 20 to 30% too narrow, by our tests."], "structure": {"cell": {"a": 7.179, "b": 12.434, "c": 8.376, "beta": 106.6}, "sites": [["Cs", "2a", 0, 0, 0], ["Cs", "4g", 0, 0.3354, 0], ["La", "2d", 0, 0.5, 0.5], ["Y", "4h", 0, 0.1668, 0.5], ["S", "4i", 0.2156, 0, 0.6843], ["S", "8j", 0.2348, 0.327, 0.6854]], "relaxed_in": "r²SCAN+rVV10", "starting_structure": "a calculated one from the Alexandria database"}, "values": {"gap_slope_with_pressure_meV_per_GPa": -35.9, "gap_slope_with_log_volume_eV": 1.63, "least_direct_gap_slope_with_log_volume_eV": 1.04, "hydrostatic_bulk_modulus_GPa": 45.3}, "ground_state": {"method": "r²SCAN+rVV10", "program": "dft", "energy_above_hull_meV_per_atom": 8, "band_gap_eV": 2.57, "magnetic_order": "none"}, "notes_on_the_results": {"notes": ["With 2% less and more volume (steps of 0.02 in ln V), and the shape and atoms relaxed, the pressure changes by +0.94 and −0.87 GPa, which is a bulk modulus of 45.3 GPa. Each 1% of volume changes a by 0.34%, b by 0.34% and c by 0.32%, and the angles too.", "The r²SCAN+rVV10 gap changes by −34 meV when squeezed and by +31 meV when stretched, so dE/d ln V is 1.63 eV and dE/dP is −35.9 meV per GPa.", "The least direct gap changes by −22 meV when squeezed and by +19 meV when stretched, so its dE/d ln V is 1.04 eV and its dE/dP is −22.9 meV per GPa."]}, "run_times": {"this_property": ["r²SCAN+rVV10 relaxation in a fixed cell, 7 runs (12 atoms, 108 k-points): from 10 s (1 step) to 28 s (3 steps) on 16 vCPUs (Intel Xeon), summing to 2.0 min.", "r²SCAN+rVV10 single point with band energies, 3 runs (12 atoms): from 7 s (30 k-points, bands at 36 k-points) to 9 s (24 k-points, bands at 36 k-points) on 16 vCPUs (Intel Xeon), summing to 24 s.", "Together these used 39 vCPU-minutes."]}}